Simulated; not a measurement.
{"material": "AlN with Be on 6.25% of the cation sites and compensating vacancies on 2.08% of the N sites, stress-free", "series": ["AlN with 3 X on cation sites and 1 anion vacancy, in a cell of 48 formula units, stress-free: the element X changes", "Wurtzites with 3 Be on cation sites and 1 anion vacancy, in a cell of 48 formula units, stress-free: the host changes", "AlN with 3n Be on cation sites and n anion vacancies, in a cell of 48 formula units, stress-free: the number n changes"], "method": "Plane-wave PAW DFT in our DFT code, with static nuclei, in a neutral periodic cell of 48 formula units, Al45Be3N47. Structures were searched with the learned potential PET-MAD, which also proposed the steps, and relaxed on r²SCAN+rVV10's forces at the k-point (¼, ¼, ¼). Values in r²SCAN, PBEsol and LDA are each relaxed again in that functional, on its own lattice, and HSE06's are single points on the r²SCAN+rVV10 structures. Energies, gaps and charges are taken on four k-points that include Γ, after a search for lower electronic states, which also tries spin in the main method, and in the others if the gap is narrow. A gap is between the last filled and the first empty level there, a defect's included. The smooth cutoff is centred at 570 eV, or 510 eV in HSE06. The cell's size and c/a are free, and it keeps its hexagonal shape. The cations are in one fixed quasi-random arrangement. Coordinations are Hoppe's effective ones, with their weighted bond lengths. The dopants' and vacancies' sites aren't searched again in the reversed state, so it can differ in energy. Uniform reversal is a climbing elastic band on which the columns of atoms along c are held in step. The atoms are otherwise free. A barrier is its top over the starting state. That top wasn't tested for a second unstable direction, so a lower way may lie beside it. The polarisation is half the charge that a reversal moves along c, by Berry phases. Those phases, and the images' and the reversed state's energies, are at (¼, ¼, ¼). The steepest slope is the field along c at which the band's own path would run downhill throughout. Nothing is relaxed in a field, so it only estimates the intrinsic coercive field. Real films switch by nuclei and moving walls, at lower fields. The free path holds no atoms, and its barrier depends on the cell's size. It was searched with PET-MAD, on which its way between the saddles rests. The other methods have only the saddle that is highest in the main one.", "known_errors": ["The checks against measurements give mean differences, for r²SCAN+rVV10 unless another method is named. Our marks were set beforehand. A value's is in brackets, and changes between compositions or stresses have to be within 50% of their size, with 80% going the right way.", "The polarisation, against the remanent one of AlScN, AlBN, AlYN, AlGdN, GaScN and ZnMgO films: 7% off on 15 values (mark 10%); the changes are 37% off; 6 of 6 go the right way. This met our marks.", "The steepest slope of a uniform reversal's energy against its polarisation, in stress-free cells, against alloy films' coercive fields: 4.0 times as large on 9 values (mark 50%). This missed our marks. In clamped AlScN it's 6 times. Films switch by nuclei and moving walls.", "That slope's relative changes, against those of coercive fields: the changes are 39% off; 12 of 14 go the right way. This met our marks.", "Barriers have no measured values. Other dopants weren't checked, nor the effects of vacancies.", "VASP's r²SCAN+rVV10 differs by 1% on 6 barriers (of 228 meV per formula unit on average).", "In undoped crystals, on 24 barriers (of 409 meV per formula unit on average), the differences from the RPA are 3% for r²SCAN+rVV10, 4% for r²SCAN, 8% for PBEsol, 4% for LDA and 2% for HSE06.", "The free path is searched twice, the second time harder, and the lower sound one is kept. ", "Our DFT code warns that the Berry phases' mesh is coarse, but 2×2×4 k-points changed 7 polarisations by 0.2% at most.", "Another quasi-random arrangement of the dopants changed 12 uniform barriers by 4% on average, and 19 meV per formula unit at most."], "starting_state": {"r²SCAN+rVV10": {"a_A": 3.1, "c_A": 4.95, "c_over_a": 1.597, "mean_u": 0.3843, "least_and_most_buckling_of_a_column_A": [0.08, 0.69], "volume_per_cation_site_A3": 20.6, "by_element": {"Al": {"coordination": 3.9, "bond_A": 1.883, "bader_charge_e": 2.5}, "Be": {"coordination": 3.5, "bond_A": 1.773, "bader_charge_e": 1.73}, "N": {"coordination": 4.0, "bond_A": 1.876, "bader_charge_e": -2.5}}}, "gap_eV": {"r²SCAN+rVV10": 2.22, "HSE06": 3.02}}, "uniform_reversal": {"by the layered hexagonal structure": {"motion": "Each buckled layer flattens, and buckles the other way.", "barrier_meV_per_formula_unit": {"r²SCAN+rVV10": 185.9, "r²SCAN": 195.0, "PBEsol": 158.3, "LDA": 156.6, "HSE06": 185.8}, "polarisation_uC_per_cm2": {"r²SCAN+rVV10": 130.2, "r²SCAN": 130.0, "PBEsol": 129.2, "LDA": 131.3}, "steepest_slope_as_a_field_there_and_back_MV_per_cm": {"r²SCAN+rVV10": [27.7, 27.6], "r²SCAN": [28.5, 28.4], "PBEsol": [24.0, 23.8], "LDA": [24.4, 24.2]}, "reversed_state's_energy_meV_per_formula_unit": {"r²SCAN+rVV10": -0.6, "r²SCAN": -0.7, "PBEsol": -0.5, "LDA": -0.5}, "r²SCAN+rVV10": {"anions'_mean_travel_against_the_cations_A": 1.151, "effective_charge_of_an_anion_over_that_travel_e": -2.97, "images": {"charge_switched_uC_per_cm2": [0.0, 7.9, 20.6, 39.8, 66.8, 101.0, 129.4, 157.6, 192.6, 220.2, 239.9, 252.6, 260.5], "energy_meV_per_formula_unit": [0.0, 15.7, 60.4, 119.9, 169.0, 186.1, 183.0, 184.6, 168.6, 120.0, 59.5, 15.0, -0.6], "largest_force_left_eV_per_A": 0.07}}, "top": {"r²SCAN+rVV10": {"a_A": 3.259, "c_A": 4.214, "c_over_a": 1.293, "mean_u": 0.4752, "least_and_most_buckling_of_a_column_A": [0.02, 0.13], "volume_per_cation_site_A3": 19.38, "by_element": {"Al": {"coordination": 4.4, "bond_A": 1.924, "bader_charge_e": 2.52}, "Be": {"coordination": 3.2, "bond_A": 1.777, "bader_charge_e": 1.74}, "N": {"coordination": 4.3, "bond_A": 1.914, "bader_charge_e": -2.53}}}, "gap_eV": {"r²SCAN+rVV10": 1.66, "HSE06": 2.36}}}}, "lowest_free_path_found": {"search": "PET-MAD relaxed 10 paths, towards 1 reversed state. The one that was kept, by its r²SCAN+rVV10 top, began as the route by the layered hexagonal structure, taken by single columns. It has 21 high summits in PET-MAD, of which r²SCAN+rVV10 refined 1.", "barrier_meV_per_formula_unit": {"r²SCAN+rVV10": 80.0, "r²SCAN": 77.0, "PBEsol": 78.1, "LDA": 81.0, "HSE06": 77.6}, "r²SCAN+rVV10": {"barrier_eV_per_cell": 3.84, "barrier_over_the_lowest_uniform_one": 0.43, "columns_at_the_top": {"under a fifth of the way": 9, "on their way": 2, "over four fifths of the way": 13}}, "top": {"r²SCAN+rVV10": {"a_A": 3.11, "c_A": 5.005, "c_over_a": 1.609, "mean_u": 0.5204, "least_and_most_buckling_of_a_column_A": [-0.71, 0.71], "volume_per_cation_site_A3": 20.96, "by_element": {"Al": {"coordination": 3.9, "bond_A": 1.879, "bader_charge_e": 2.5}, "Be": {"coordination": 3.6, "bond_A": 1.77, "bader_charge_e": 1.73}, "N": {"coordination": 3.9, "bond_A": 1.871, "bader_charge_e": -2.5}}}, "gap_eV": {"r²SCAN+rVV10": 2.01, "HSE06": 2.79}}}, "changes": {"from": "AlN, stress-free", "the barrier to uniform reversal by the layered hexagonal structure, in meV per formula unit": {"r²SCAN+rVV10": -40.3, "r²SCAN": -39.8, "PBEsol": -36.2, "LDA": -37.5, "HSE06": -37.8, "methods_agree_on_the_sign": "yes"}, "the barrier on the lowest free path found, in meV per formula unit": {"r²SCAN+rVV10": -15.0, "r²SCAN": -14.4, "PBEsol": -14.4, "LDA": -15.0, "HSE06": -14.4, "methods_agree_on_the_sign": "yes"}, "the polarisation that reverses by the layered hexagonal structure, in μC/cm²": {"r²SCAN+rVV10": -4.8, "r²SCAN": -4.7, "PBEsol": -4.6, "LDA": -4.7, "methods_agree_on_the_sign": "yes"}}, "r²SCAN+rVV10_structure_at_the_top_by_the_layered_hexagonal_structure": {"cell_A": [[9.777, 0.0, 0.0], [0.0, 11.29, 0.0], [0.0, 0.0, 8.428]], "fractional_positions": {"Al": "0.0010 0.9971 0.9806; 0.1681 0.2483 0.9804; 0.9997 0.1660 0.2257; 0.1688 0.4149 0.2270; 0.0023 0.9989 0.4741; 0.1679 0.2469 0.4747; 0.0022 0.1632 0.7292; 0.1698 0.4146 0.7283; 0.9996 0.5010 0.9761; 0.1684 0.7520 0.9799; 0.9979 0.6678 0.2256; 0.1726 0.9187 0.2341; 0.0055 0.5037 0.4781; 0.1701 0.7518 0.4752; 0.0025 0.6703 0.7292; 0.1691 0.9167 0.7209; 0.3334 0.9994 0.9681; 0.4985 0.2493 0.9725; 0.3348 0.1610 0.2344; 0.4977 0.4153 0.2171; 0.4980 0.2519 0.4839; 0.3315 0.1646 0.7215; 0.3344 0.5007 0.9725; 0.5039 0.7483 0.9814; 0.3373 0.6646 0.2273; 0.4972 0.9171 0.2316; 0.3380 0.4981 0.4841; 0.4969 0.7520 0.4734; 0.3349 0.6658 0.7284; 0.4962 0.9197 0.7224; 0.6651 0.9987 0.9793; 0.8307 0.2500 0.9750; 0.6635 0.1678 0.2278; 0.8344 0.4180 0.2358; 0.6627 0.9998 0.4751; 0.8315 0.2462 0.4792; 0.6632 0.1668 0.7275; 0.8560 0.4059 0.7191; 0.6661 0.5040 0.9956; 0.8295 0.7472 0.9808; 0.8304 0.9150 0.2274; 0.6614 0.5028 0.4455; 0.8350 0.7499 0.4734; 0.6661 0.6928 0.7161; 0.8347 0.9204 0.7272", "Be": "0.3344 0.9996 0.4882; 0.4654 0.3980 0.7452; 0.6670 0.6734 0.2402", "N": "0.0002 0.9980 0.2168; 0.1678 0.2483 0.2171; 0.9980 0.1670 0.4612; 0.1689 0.4164 0.4642; 0.0006 0.0000 0.7129; 0.1640 0.2498 0.7130; 0.9983 0.1665 0.9683; 0.1650 0.4161 0.9659; 0.9975 0.4974 0.2153; 0.1685 0.7497 0.2164; 0.0014 0.6678 0.4611; 0.1738 0.9196 0.4686; 0.0067 0.5028 0.7136; 0.1688 0.7482 0.7136; 0.9994 0.6670 0.9684; 0.1645 0.9153 0.9612; 0.3345 0.9991 0.2029; 0.4983 0.2510 0.2129; 0.3346 0.1614 0.4694; 0.5048 0.4185 0.4693; 0.3329 0.0007 0.7265; 0.4974 0.2546 0.7186; 0.3327 0.1687 0.9611; 0.5057 0.4190 0.9629; 0.3342 0.4982 0.2107; 0.5119 0.7443 0.2195; 0.3341 0.6633 0.4640; 0.4933 0.9196 0.4651; 0.3374 0.4955 0.7208; 0.4939 0.7551 0.7100; 0.3354 0.6672 0.9664; 0.5030 0.9131 0.9641; 0.6656 0.0018 0.2163; 0.8314 0.2555 0.2143; 0.6646 0.1682 0.4657; 0.8275 0.4207 0.4844; 0.6662 0.0007 0.7132; 0.8351 0.2449 0.7145; 0.6662 0.1663 0.9643; 0.8260 0.4210 0.9435; 0.6700 0.5067 0.2184; 0.8218 0.7442 0.2171; 0.6671 0.6608 0.4926; 0.8320 0.9165 0.4621; 0.8402 0.7557 0.7118; 0.6668 0.6589 0.9341; 0.8322 0.9148 0.9673"}}, "run_times": ["one route's r²SCAN+rVV10 relaxations and elastic bands in our DFT code, with starts and steps from PET-MAD (95 atoms): 518 s on 8 vCPUs (AMD EPYC).", "a search for paths with PET-MAD, and its r²SCAN+rVV10 saddles in our DFT code, 2 runs (95 atoms): 3,413 to 6,755 s each on 16 vCPUs (Intel Xeon).", "r²SCAN+rVV10 single points in our DFT code, with a search for lower electronic states and Bader charges (95 atoms): 804 s on 8 vCPUs (Intel Xeon).", "the phases, bands and saddle relaxed again in r²SCAN, in our DFT code, with steps from PET-MAD (95 atoms): 339 s on 8 vCPUs (Intel Xeon).", "r²SCAN single points in our DFT code, with a search for lower electronic states (95 atoms): 153 s on 8 vCPUs (Intel Xeon).", "the phases, bands and saddle relaxed again in PBEsol, in our DFT code, with steps from PET-MAD (95 atoms): 584 s on 8 vCPUs (Intel Xeon).", "PBEsol single points in our DFT code, with a search for lower electronic states (95 atoms): 63 s on 8 vCPUs (Intel Xeon).", "the phases, bands and saddle relaxed again in LDA, in our DFT code, with steps from PET-MAD (95 atoms): 281 s on 8 vCPUs (Intel Xeon).", "LDA single points in our DFT code, with a search for lower electronic states (95 atoms): 97 s on 8 vCPUs (Intel Xeon).", "HSE06 single points in our DFT code, with a search for lower electronic states (95 atoms): 27 s on one H100.", "r²SCAN+rVV10 single points in our DFT code, with a search for lower electronic states and Berry phases (95 atoms): 278 s on 8 vCPUs (Intel Xeon).", "r²SCAN single points in our DFT code, with a search for lower electronic states and Berry phases (95 atoms): 175 s on 8 vCPUs (Intel Xeon).", "PBEsol single points in our DFT code, with a search for lower electronic states and Berry phases (95 atoms): 69 s on 8 vCPUs (AMD EPYC).", "LDA single points in our DFT code, with a search for lower electronic states and Berry phases (95 atoms): 83 s on 8 vCPUs (Intel Xeon)."]}